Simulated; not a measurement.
{"title": "A matched pair for the selective deposition of Mo: MoCl₅, with no inhibitor, on H-covered Ru and on SiO₂", "precursor": "MoCl₅ [molybdenum pentachloride]", "co-reactant": "H₂ [hydrogen]", "series": ["Selective deposition: MoCl₅ [molybdenum pentachloride], with no inhibitor, on two surfaces. The first is each member in turn, and the second is amorphous SiO₂ with 4.1 OH per nm²", "Selective deposition: each precursor, with no inhibitor, on two surfaces. The first is Ru(0001), with a full layer of H in fcc hollows, and the second is amorphous SiO₂ with 4.1 OH per nm²"], "method": "Plane-wave PAW DFT, on periodic slabs. Learned potentials quenched any glass and proposed the poses and paths, and r²SCAN+rVV10 refined the lowest, so it gives the structures, bond lengths and charges. The other functionals' energies are single points on those structures, with hybrids only where the slab has a gap. A lower pose or path may exist, and only a few sorts of first reaction were searched.", "known_errors": "Such calculations failed our test of whether they predict a measured selectivity. A kinetic rule, which we fixed beforehand, turned their energies into a call of growth on one surface, on the other, or with no selectivity. It was right for 22 of 50 published cases (44%), where always saying “no selectivity” is right for 25. Of the 25 selective cases it got 6 and had 3 backwards, and it called 9 of the other 25 selective. Where all the functionals agreed it was right for 19 of 38. On 24 further cases it got 11, as does that same guess. This tests the slabs, the energies and that rule together, and says nothing of any one energy's accuracy. The simpler comparisons of rates that are given here weren't tested themselves, and neither they nor the methods' agreement should be read as a forecast of whether or where a film grows. Each surface is one small, ideal patch, which is taken to stay as it is. A rate is that of the most reactive site that was found, however scarce, so a face with few such sites can seem as reactive as one with many. Steps, grain boundaries, dirt, later reactions, the precursor's decomposition in the gas and the growth of nuclei are left out, so a ratio of first steps' rates isn't a film's selectivity. This method's transition states missed our check against measurements: r²SCAN+rVV10 put 18 of 19, mostly of small molecules on silicon and metals, lower against the gas than experiments do, and was off by 0.38 eV on average (76% of their mean size, or 3.7 decades in a rate at 250 °C), and rev-vdW-DF2 by 0.30 eV (59%). A second check judged r²SCAN+rVV10's mean errors by pass marks that we fixed beforehand. Its measurements are mostly of small molecules, and its desorptions mostly of weakly bound ones, near 200 K. The 55 free-energy barriers to desorption from metals were 22% off, mostly too high, which passes, but is no better than guessing one value for all (rev-vdW-DF2 was 30% off, mostly too low, and misses). Without Au and Ag r²SCAN+rVV10's error is 32%, which would miss. The 31 on bare oxides and graphite were 18% off, which passes (rev-vdW-DF2 was 29% off, and misses). The 20 prefactors of desorption were 1.5 decades off, mostly too high, which only just passes, but is no better than guessing one value for all. The 16 free-energy barriers to a first reaction on metals were 26% off, mostly too low, which misses (rev-vdW-DF2 was 26% off, mostly too low, and misses). The 14 free-energy barriers to a layer's decomposition on metals were 51% off, mostly too high, which misses, and is no better than guessing one value for all (rev-vdW-DF2 was 50% off, and misses). The worst was four times too high, in a perfect layer that left its fragments no free site, and 3 more layers gave no value. The 10 chances that a precursor reacts at a collision were 4.2 decades off, too high in 8, which misses, and is no better than guessing one value for all (rev-vdW-DF2 was 4.0 decades off, too high in 8, and misses). About half of those references are our estimates from the dose that saturates a face, whereas the calculation is for its best site. The 12 chances that H₂ or CH₄ reacts at a collision with a metal were 1.6 decades off, too high in 12, which passes (rev-vdW-DF2 was 1.0 decades off, too high in 10, and passes). The 43 full layers' densities were 27% off, which misses. On metals the outcome was right for 42 of 43 molecules that react on heating, and 18 of 27 that leave whole, which misses. Another 5 of its slowest cases hadn't ended. No rate was checked for a precursor of Mo, Ru or Hf, on a native oxide, or for any precursor on a layer. The SiO₂ slab isn't in its lowest form. The values here count from the slab as it was prepared, unless they say otherwise.", "definitions": "Energies are electronic ones, in eV, with no zero-point term. A binding energy, a top and a reaction energy count from the surface and the molecule apart, and are negative where they lie lower. A reaction's top is its highest saddle, or what stands in for one, and its products may lie higher still. Its barrier is that top above the whole molecule's bound state, as it's given. No barrier was searched between that state and the gas or a path's start, so the desorption barrier is taken as the binding's size. A reaction's values are those of the site where its path was followed, and its product may lie lower at another. A table of the fastest reaction's rates takes each method's own fastest at each temperature. A star marks what is bound to the surface, and ·H a molecule or ligand that has taken up a hydrogen.", "rates": {"about": "Rates are by transition-state theory, from each named method's energies on r²SCAN+rVV10's structures, with a value for each temperature. The spread is the range of the methods' logarithms. rev-vdW-DF2 and optB88-vdW are close kin, so their agreement shows little. Gases are ideal, with their translation, rigid rotation, symmetry number and spin. Calculated vibrations are r²SCAN+rVV10's harmonic ones, of the whole molecule and of the surface's light atoms that it engages. A small imaginary one counts as real, and any under 50 cm⁻¹ is raised to that. Estimated vibrations come from a rule of ours, which turns a gas's rigid motions into soft vibrations and is fitted to calculated ones, so their prefactors are only typical ones. On 919 calculated states, most of them outside that fit, it misses the free energy's thermal part by 12% on average (about 13-fold in a rate at 280 °C), and by far more with bulky ligands, so it's shifted to match a like calculated state where there is one. Where H₂ meets a precursor's fragment, the estimate for a top or an added product is instead the median of the like calculated ones, which misses those by 7% on average. Every site is taken to cover 0.2 nm², to match the calculated one, to ignore its neighbours and to trap each molecule that strikes it while it's empty. Desorption follows from that by detailed balance. “At once” marks a constant over kT/h, about 10¹³ s⁻¹, where this theory fails and no spread is given. A reaction's rate is how fast an unreacted site is converted for good, if that were its only reaction. A product can fall back until its by-product leaves, or until a further step uses it up, which is assumed to take a second. Only the time that a site spends unreacted is counted, so a rate can exceed that step's. An H atom that splits off an arriving molecule on a metal is assumed not to return. The rate includes the wait for a molecule, so it can't exceed the collisions, and methods that all reach that limit may still differ on the barrier. Tunnelling, other conformers and a weakly bound molecule's free gliding are left out, so the spread isn't the whole error. These are single steps on an ideal face, and not rates of growth.", "celsius": [250, 400, 550], "pressures_Pa": {"precursor": 10, "co-reactant": 100}}, "surfaces": {"H-covered Ru": {"is": "Ru(0001), with a full layer of H in fcc hollows", "work_function_eV": {"r²SCAN+rVV10": 5.07}}, "SiO₂": {"is": "amorphous SiO₂ with 4.1 OH per nm²", "note": "This is one patch of 1.5 nm² of one glass, whose sites differ from each other and from other patches'. It has strained small rings, and hollows about 5 Å deep.", "slab's_band_edges_from_the_vacuum_eV": {"r²SCAN+rVV10": {"highest_filled": -8.15, "lowest_empty": -1.93}, "HSE06-D3(BJ)": {"highest_filled": -9.09, "lowest_empty": -1.75}}}}, "precursor_on_the_clean_surfaces": {"H-covered Ru": {"cell": "1.01 nm², 80 atoms before the gas, 3×3 k-points and 510 eV", "doubts": ["A ligand's leaving with one of the face's H wasn't among the sorts that were searched, and its top might be lower.", "Some of these results are doubtful; see the notes after them."], "whole_molecule": {"held_by": "its charge, as an ion, with no bond or hydrogen bond, going by distances", "shortest_distances_Å": {"its Cl to the face's Ru": 3.06}, "its_most_stretched_bond": "Mo–Cl, by 5%", "bader_charge_of_the_bound_molecule_e": -0.41, "binding_energy_eV": {"r²SCAN+rVV10": -0.83, "rev-vdW-DF2": -0.63, "optB88-vdW": -0.78, "spread": "0.20 eV (24%)"}, "vibrations": "calculated", "desorption": {"log10_prefactor_per_second_at_400_C": 16.5, "log10_rate_constant_per_second": {"r²SCAN+rVV10": [9.8, 11.3, 12.2], "rev-vdW-DF2": [11.8, 12.8, "at once"], "optB88-vdW": [10.3, 11.7, 12.5], "spread": [2.0, 1.5, null]}}}, "fastest_reaction_by_r²SCAN+rVV10_at_400_C": {"equation": "MoCl₅ → MoCl₄* + Cl*", "doubts": ["Some of these results are doubtful; see the notes after them."], "sort": "scission of its Mo–Cl bond", "lengths_at_its_top_Å": {"Mo–Cl, parting": 2.74}, "bader_charge_of_the_gas's_atoms_at_its_end_e": -0.51, "barrier_eV": {"r²SCAN+rVV10": 0.41, "rev-vdW-DF2": 0.39, "optB88-vdW": 0.4, "spread": "0.02 eV (5%)"}, "top_eV": {"r²SCAN+rVV10": -0.43, "rev-vdW-DF2": -0.23, "optB88-vdW": -0.38, "spread": "0.20 eV (47%)"}, "reaction_energy_eV": {"r²SCAN+rVV10": -1.15, "rev-vdW-DF2": -0.68, "optB88-vdW": -0.81, "spread": "0.47 eV (41%)"}, "vibrations": "calculated", "log10_prefactor_per_second_at_400_C": 11.7, "notes_on_the_results": {"doubts": ["By r²SCAN+rVV10 at 400 °C its product mostly falls back, so its rate rests on the assumed further step, and would be higher if that is quicker, as when its parts move apart on the metal or one of them desorbs.", "Its reaction energy is that of a lower form of the product, to which no way was calculated."]}}, "log10_rate_of_the_fastest_reaction_per_site_per_second": {"r²SCAN+rVV10": [-2.7, -4.9, -6.3], "rev-vdW-DF2": [-7.2, -8.5, -9.2], "optB88-vdW": [-5.9, -7.4, -8.4], "spread": [4.5, 3.6, 2.9]}, "notes_on_the_results": {"doubts": ["The bound molecule is an ion, with a Bader charge of -0.4 e and no bond to the face. Its periodic images repel it, so a lone one would bind more strongly."]}}, "SiO₂": {"cell": "1.45 nm², 101 atoms before the gas, 1×1 k-points and 540 eV", "whole_molecule": {"held_by": "1 bond between its Mo and the face's O and 1 hydrogen bond between its Cl and the face's H", "shortest_distances_Å": {"its Mo to the face's O": 2.28, "its Cl to the face's H": 2.11}, "bader_charge_of_the_bound_molecule_e": -0.04, "binding_energy_eV": {"r²SCAN+rVV10": -1.08, "rev-vdW-DF2": -0.9, "optB88-vdW": -1.18, "HSE06-D3(BJ)": -1.15, "spread": "0.28 eV (26%)"}, "vibrations": "calculated", "desorption": {"log10_prefactor_per_second_at_400_C": 17.6, "log10_rate_constant_per_second": {"r²SCAN+rVV10": [8.3, 10.4, 11.7], "rev-vdW-DF2": [10.0, 11.7, 12.8], "optB88-vdW": [7.4, 9.7, 11.1], "HSE06-D3(BJ)": [7.6, 9.9, 11.3], "spread": [2.6, 2.0, 1.7]}}}, "fastest_reaction_by_r²SCAN+rVV10_at_400_C": {"equation": "O–H* + MoCl₅ → O–MoCl₄* + HCl", "doubts": ["Some of these results are doubtful; see the notes after them."], "sort": "exchange of its Cl with the face's O–H", "lengths_at_its_top_Å": {"O–H, parting": 1.83, "H–Cl, forming": 1.31, "Mo–O, forming": 1.96}, "barrier_eV": {"r²SCAN+rVV10": 0.66, "rev-vdW-DF2": 0.6, "optB88-vdW": 0.56, "HSE06-D3(BJ)": 0.64, "spread": "0.10 eV (15%)"}, "reaction_energy_with_the_by_product_in_the_gas_eV": {"r²SCAN+rVV10": -0.2, "rev-vdW-DF2": -0.15, "optB88-vdW": -0.4, "HSE06-D3(BJ)": -0.35, "spread": "0.25 eV (125%)"}, "the_same_with_the_product_settled_to_a_lower_form_which_the_rates_do_not_use_eV": {"r²SCAN+rVV10": -0.67, "rev-vdW-DF2": -0.5, "optB88-vdW": -0.65, "HSE06-D3(BJ)": -0.72, "spread": "0.22 eV (33%)"}, "desorption_barrier_of_the_by_product_eV": {"r²SCAN+rVV10": 0.34, "rev-vdW-DF2": 0.31, "optB88-vdW": 0.4, "HSE06-D3(BJ)": 0.37, "spread": "0.09 eV (26%)"}, "vibrations": "calculated", "log10_prefactor_per_second_at_400_C": 13.3, "notes_on_the_results": {"doubts": ["Another proposed path, which might be lower, came to nothing in DFT."]}}, "log10_rate_of_the_fastest_reaction_per_site_per_second": {"r²SCAN+rVV10": [3.1, 2.3, 1.8], "rev-vdW-DF2": [2.2, 1.6, 1.2], "optB88-vdW": [4.1, 3.7, 3.1], "HSE06-D3(BJ)": [3.8, 3.0, 2.4], "spread": [1.9, 2.1, 1.9]}, "other_reactions": [{"equation": "MoCl₅ → MoCl₄* + Cl*", "no_result": "DFT followed it, but its top, its product or its rate was unsound, so its values are left out. As calculated it wasn't clearly faster than those that are given, though it might be."}]}}, "co_reactant_on_the_clean_surface": {"H-covered Ru": {"cell": "1.01 nm², 80 atoms before the gas, 3×3 k-points and 510 eV", "whole_molecule": {"held_by": "no bond or hydrogen bond, going by distances", "shortest_distances_Å": {"its H to the face's Ru": 3.38}, "bader_charge_of_the_bound_molecule_e": -0.01, "binding_energy_eV": {"r²SCAN+rVV10": -0.04, "rev-vdW-DF2": -0.04, "optB88-vdW": -0.06, "spread": "0.02 eV"}, "vibrations": "calculated", "desorption": {"log10_prefactor_per_second_at_400_C": 11.0, "log10_rate_constant_per_second": {"r²SCAN+rVV10": [11.7, 11.5, 11.4], "rev-vdW-DF2": [11.7, 11.5, 11.4], "optB88-vdW": [11.5, 11.4, 11.3], "spread": [0.2, 0.1, 0.1]}}}, "fastest_reaction_by_r²SCAN+rVV10_at_400_C": {"equation": "H₂ → H* + H*", "doubts": ["Some of these results are doubtful; see the notes after them."], "sort": "scission of its H–H bond", "lengths_at_its_top_Å": {"H–H, parting": 1.41}, "bader_charge_of_the_gas's_atoms_at_its_end_e": -0.11, "barrier_eV": {"r²SCAN+rVV10": 0.73, "rev-vdW-DF2": 0.85, "optB88-vdW": 1.01, "spread": "0.28 eV (38%)"}, "top_eV": {"r²SCAN+rVV10": 0.69, "rev-vdW-DF2": 0.8, "optB88-vdW": 0.95, "spread": "0.26 eV (38%)"}, "reaction_energy_eV": {"r²SCAN+rVV10": 0.49, "rev-vdW-DF2": 0.62, "optB88-vdW": 0.72, "spread": "0.23 eV (47%)"}, "vibrations": "calculated", "log10_prefactor_per_second_at_400_C": 9.0, "notes_on_the_results": {"doubts": ["By r²SCAN+rVV10 at 400 °C its H could return within a second, so its rate holds only if that H is carried off.", "Its reaction energy is that of a lower form of the product, to which no way was calculated."]}}, "log10_rate_of_the_fastest_reaction_per_site_per_second": {"r²SCAN+rVV10": [-2.7, -1.3, -0.3], "rev-vdW-DF2": [-3.8, -2.1, -1.0], "optB88-vdW": [-5.2, -3.2, -1.9], "spread": [2.5, 1.9, 1.6]}}}, "comparison": {"about": "These are calculated steps on ideal slabs, and no forecast of whether or where a film grows, even where the methods agree. A rule that we built on such steps called 22 of 50 published cases of selective deposition rightly (44%), where always saying “no selectivity” gets 25. What follows comes from the same states as the rates above. The precursor's uptake is how often an empty site gains it for at least a second. Where the bound molecule stays that long, every collision is assumed to count, less any that a calculated saddle before that state turns back. Otherwise it's the collisions times the chance of its likeliest reaction that leaves its central atom there. It has a range where a product can fall back or carry that atom off, or where the whole molecule, if it ignored its neighbours, would fill most sites but leaves within a second, as the further step that uses that state up takes a second or no time. Where r²SCAN+rVV10 has a by-product leave within that second, its calculated exit is the further step, and gives no range.", "log10_of_the_precursor's_uptake_on_H-covered Ru_over_that_on_SiO₂": {"r²SCAN+rVV10": ["-5.8 to -1.2", "-7.3 to -1.0", "-8.2 to -0.9"], "rev-vdW-DF2": ["-9.4 to -2.0", "-10.0 to -1.7", "-10.4 to -1.5"], "optB88-vdW": ["-10.0 to -2.6", "-11.1 to -2.7", "-11.4 to -2.4"], "spread": [4.2, 3.8, 3.2]}, "at_400_C": "By r²SCAN+rVV10, on H-covered Ru the precursor is taken up by reacting (MoCl₅ → MoCl₄* + Cl*), at about 10^-5 s⁻¹, or at about 10^1 s⁻¹ if that product, which can fall back, is used up at once. On H-covered Ru every H is taken to stay, but some may leave as H₂ at this temperature, and the uptake at the freed atoms, which is left out, could be far faster and so overturn any lead of the other face's. On SiO₂ the precursor is taken up by reacting (O–H* + MoCl₅ → O–MoCl₄* + HCl), at about 10^2 s⁻¹. On SiO₂ that reaction may have an easier way than the one that is given, so the rate may be too low. Its calculated uptake is at least tenfold faster on SiO₂ by all 3 methods."}, "run_times": {"about": "Measured hours of all the calculations that this pair draws on, most of which other records share. A card is a GPU.", "programs": ["dft", "dft", "PET-MAD-S 1.6.0", "simple-dftd3 1.7"], "r²SCAN+rVV10": {"core_hours": 634.04}, "rev-vdW-DF2": {"core_hours": 23.98}, "optB88-vdW": {"core_hours": 35.09}, "HSE06-D3(BJ)": {"core_hours": 6.76, "card_hours": 0.06}, "ωB97M-V": {"core_hours": 2.57}, "searches, and other runs": {"core_hours": 105.12, "card_hours": 0.06}}}